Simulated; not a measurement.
{"formula": "Mg2In2Se5", "space_group": "P-3m1", "property": "point defect", "of": {"defect": "interstitial In"}, "method": {"name": "r²SCAN+rVV10 supercell at one k-point, searched from several starting structures in PBEsol, corrected for its size, and set against HSE06's band edges", "program": "VASP 6.6.1, with our DFT code for the band edges and the permittivity, and pydefect 0.10.1 for the correction"}, "notes": ["Charges from +3 to −3 were calculated, in a supercell of 63 atoms whose images lie 10.6 Å apart. There, at one mean-value k-point, away from Γ, VASP relaxed 18 defect structures with PBEsol, and then, with r²SCAN+rVV10, the best at each charge that the defect held. A relaxation stops, often at its first step in the second functional, once it is predicted to gain under 4 meV more in the first or 8 meV in the second, and that gain is counted. One that runs out of steps may have up to 50 meV left. The size correction (after Kumagai and Oba) uses a static permittivity of 9.0 to 13.5 by axis.", "Only its likeliest places were calculated, so a lower one may have been missed. Only the nearest neighbours are listed, so longer bonds may be left out."], "caution": "Some of these results are doubtful; see the notes after them.", "structure": {"cell": {"a": 4.021, "c": 16.431}, "sites": [["Mg", "2d", "1/3", "2/3", 0.0957], ["In", "2d", "1/3", "2/3", 0.6714], ["Se", "1a", 0, 0, 0], ["Se", "2d", "1/3", "2/3", 0.404], ["Se", "2d", "1/3", "2/3", 0.8233]], "relaxed_in": "r²SCAN+rVV10", "starting_structure": "a calculated one, made by putting other elements into a structure from the Materials Project or the Crystallography Open Database and relaxing it with the learned potential PET-OMat"}, "values": {"host_band_gap_eV": 1.45, "stable_charges": [3, 1, 0], "transition_levels": [{"charges": "+3/+1", "above_valence_band_eV": 0.92, "below_conduction_band_eV": 0.53}, {"charges": "+1/0", "above_valence_band_eV": 1.43, "below_conduction_band_eV": 0.01, "kind": "shallow donor"}], "formation_energy_with_fermi_level_at_valence_band_top_eV": {"+3": -1.22, "+1": 0.61, "0": 2.04, "-1": 4.1}, "formation_energy_with_fermi_level_in_mid_gap_eV": 0.95, "growth_for_these_energies": {"favours_the_defect": "most", "chemical_potentials_from_elements_at_0_K_eV": {"In": -0.45}, "in_equilibrium_with": ["the phases into which the crystal would decompose, in its place", "solid MgSe from the Materials Project", "solid MgIn₂Se₄ from the Materials Project", "solid InSe from the Materials Project"]}, "opposite_growth": {"chemical_potentials_from_elements_at_0_K_eV": {"In": -1.64}, "in_equilibrium_with": ["the phases into which the crystal would decompose, in its place", "solid MgSe from the Materials Project", "solid MgIn₂Se₄ from the Materials Project", "solid MgSe₂ from the Materials Project"], "adds_to_formation_energy_eV": 1.19}}, "ground_state": {"method": "r²SCAN+rVV10", "program": "our DFT code", "energy_above_hull_meV_per_atom": 11, "magnetic_order": "none"}, "notes_on_the_results": {"notes": ["Aligned by the mean electrostatic potential, HSE06's valence-band top lies 0.27 eV below r²SCAN+rVV10's, and its conduction-band bottom 0.13 eV above r²SCAN+rVV10's, whose gap is 1.05 eV with the supercell's settings. Unless it is said below, a deep level stays put while those edges move, so its depth changes by that edge's shift.", "The level (+3/+1) takes more than one electron at once (negative U), and there the charge +2 lies 0.22 eV higher with its electron self-trapped (and its self-interaction taken out). The level (+1/0) is shallow: no deeper state of its electron was found by a search that began in PBEsol, and a hydrogen-like model with a calculated band mass of 0.16 free-electron masses binds it by roughly 0.015 eV. No negative state was found to be stable in the gap (though the crossing (+1/−1) lies only 0.30 eV inside the conduction band).", "At a charge of +3, it has 4 Se at 2.51 to 2.64 Å. At a charge of +1, it has 6 Se at 2.93 Å.", "At a charge of −1 it or the atoms near it can rearrange, but the best such structure that was found misses being stable by 0.62 eV where it comes nearest: it has 6 Se at 2.88 to 3.23 Å and 2 In at 3.10 to 3.26 Å, and one Se atom has moved 1.2 Å off its site.", "These energies put the crystal 11 meV per atom above its competing phases of other formulas, which is within the functional's error, so it is taken as level with them, which narrows the chemical potentials' range or fixes them. From its element at 0 K, whatever else that would form, it costs 0.45 eV less.", "The following capture's numbers are only for information, and aren't settled, since one of its two states is never stable. At a charge of +2 the defect can capture a hole from the valence-band top, which frees 1.13 eV. The atoms then move, by 7.0 amu^½ Å in mass-weighted distance, and give 1.05 eV to phonons, so the emission peaks at 0.09 eV. Of that relaxation, 0.24 eV is the correction for the cell's size, mostly for the ions' polarisation beyond it. The motion and its forces are only those within the cell. By the forces that set off that motion, the phonons' mean energy is 17 meV, and so the Huang–Rhys factor is 60. That makes the band 0.32 eV wide at half its height in the cold, and 0.56 eV at 300 K. The two states' parabolas cross 0.00 eV up, which is the classical barrier to capture without light. Any error in HSE06's gap passes into these energies. This capture is at the level (+3/+2), 1.13 eV above the valence-band top and 0.31 eV below the conduction-band bottom. That isn't among the levels above, since the state at a charge of +2 misses being stable by 0.22 eV where it comes nearest. In that state the electron traps itself. 31% of its orbital is on one In, with 39% in all on three Se nearby. The In's 4 bonds to Se, of 2.51 to 2.64 Å, lengthen by between 0.09 and 0.44 Å. The In moves 0.57 Å relative to those neighbours.", "With the Fermi level at the valence-band top, the formation energy is −0.09 eV at a charge of +2 and 8.33 eV at −3. By these runs those charges are never stable, and in a larger cell the defect may not keep −3.", "With the Fermi level less than 0.41 eV above the valence-band top its energy is below zero, so it would form until it had pushed the Fermi level back.", "The remaining notes are on the crystal's structure and ground state.", "At its size, the gap in r²SCAN+rVV10 is typically 20 to 40% too narrow, by our tests, and can be under half the real one."], "on_the_method": {"known_error": "This sort of defect wasn't checked systematically, but donors' levels deeper than 0.1 eV were 0.4 eV from measured ones on average, and anion vacancies' 0.6 eV; formation energies were 0.5 eV off for Schottky and Frenkel pairs, nearly all in halides, and a like calculation of neutral oxygen vacancies was 0.8 eV off."}}, "run_times": {"this_property": ["Our DFT code, r²SCAN single point, 2 runs (9 atoms): 5 s (72 k-points) and 7 s (225 k-points) on 4 vCPUs.", "Our DFT code, r²SCAN single point with band energies, 2 runs (9 atoms, 72 k-points): 6 s (bands at 4 k-points) and 10 s (bands at 59 k-points) on 4 vCPUs.", "Our DFT code, HSE06 single point (9 atoms, 98 k-points): 62 s on 16 vCPUs (Intel Xeon).", "Our DFT code, r²SCAN single point with band energies (9 atoms, 98 k-points, bands at 4 k-points): 7 s on 4 vCPUs (Intel Xeon 6975P-C).", "Our DFT code, r²SCAN DFPT Γ-point phonons, permittivity and Born charges with their ground state (9 atoms, 144 k-points, 288-point k-mesh for the density and further k-points of its own for the field's response): 3.3 min on 4 vCPUs (AMD EPYC 9R45).", "pydefect, finite-size charge corrections, 26 runs: 2 to 5 s each on 4 vCPUs, summing to 67 s.", "Its runs, timed or not, include those on the perfect crystal, and any on an element, but not those behind its hull of competing phases."]}}